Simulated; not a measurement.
{"material": "amorphous Co₄₁B₂₄Zr₂₀Fe₁₅", "nominal_atomic_percent": {"B": 24.0, "Co": 41.0, "Fe": 15.0, "Zr": 20.0}, "how_its_cells_were_made": "The learned potential PET-OMat-S 1.0 cooled 4 melts of about 100 atoms (starting temperature 2900 to 3500 K) at 80 to 97 K/ps, with its pressure corrected to DFT's, to 45% of their starting temperature, and then to 300 K in a few ps. VASP, in r²SCAN at one k-point, with collinear spin from a ferromagnetic start, then relaxed each glass's atoms and volume at 0 K. So fast a quench leaves more disorder than a real glass has, and the composition may really crystallise or unmix.", "cell": "Number 1 of 4. One cell's values scatter about the glass's.", "atoms_in_the_cell": {"B": 24, "Co": 40, "Fe": 15, "Zr": 20}, "structure": {"method": "A learned potential's quench, relaxed in r²SCAN by VASP.", "cubic_cell_side_angstrom": 10.562, "positions_angstrom": {"B": [[8.94, 0.26, 4.82], [6.72, 6.68, 1.91], [8.94, 3.49, 9.17], [1.59, 1.67, 10.26], [6.4, 9.59, 7.89], [7.22, 0.07, 4.76], [8.26, 0.44, 0.63], [10.47, 4.07, 8.71], [7.08, 8.57, 6.72], [4.01, 9.78, 4.26], [9.38, 4.02, 2.89], [8.96, 8.54, 3.06], [9.79, 5.53, 1.99], [2.46, 5.16, 0.73], [0.62, 9.61, 8.86], [7.27, 5.8, 8.45], [1.98, 8.23, 0.88], [5.53, 3.0, 7.78], [7.86, 1.61, 4.19], [0.99, 10.46, 2.4], [8.83, 1.66, 5.92], [4.59, 6.22, 5.54], [5.9, 5.19, 1.8], [4.94, 7.48, 9.75]], "Co": [[8.41, 3.47, 4.98], [8.3, 10.46, 2.72], [6.9, 4.01, 9.05], [6.0, 0.78, 3.34], [7.85, 0.01, 6.79], [4.14, 7.83, 4.5], [0.61, 7.88, 9.84], [2.91, 3.25, 0.26], [6.26, 0.74, 1.03], [8.28, 6.73, 6.73], [5.55, 6.05, 3.61], [3.97, 4.43, 2.04], [0.15, 8.73, 1.68], [10.39, 9.7, 3.86], [1.7, 3.69, 5.53], [4.26, 1.14, 4.74], [8.36, 8.84, 5.05], [0.96, 6.41, 1.18], [10.32, 7.09, 3.45], [5.19, 9.74, 9.56], [2.93, 9.68, 6.02], [6.37, 1.89, 5.78], [10.08, 0.99, 1.25], [7.82, 2.32, 7.67], [3.49, 0.94, 10.23], [3.7, 4.87, 4.43], [9.44, 9.5, 10.52], [1.4, 5.17, 9.57], [1.92, 0.48, 8.34], [6.56, 7.54, 8.52], [1.92, 1.59, 1.79], [8.66, 7.24, 1.61], [10.2, 5.14, 5.56], [7.98, 2.36, 10.46], [1.5, 8.34, 7.51], [0.12, 6.23, 7.82], [2.9, 2.71, 3.67], [7.97, 4.72, 1.49], [8.84, 4.61, 7.5], [6.47, 6.08, 0.0]], "Fe": [[7.26, 0.43, 9.2], [6.06, 3.48, 0.77], [4.38, 2.04, 1.73], [6.36, 7.22, 5.48], [4.14, 3.2, 6.05], [8.19, 2.32, 2.19], [2.92, 9.2, 9.48], [10.43, 7.54, 5.76], [2.18, 0.38, 3.99], [5.69, 9.77, 5.65], [5.43, 2.07, 9.63], [10.33, 2.99, 6.73], [1.26, 10.27, 0.24], [2.72, 6.94, 9.54], [2.2, 1.55, 6.05]], "Zr": [[0.2, 10.37, 6.3], [8.14, 5.97, 3.95], [9.2, 5.93, 9.97], [9.02, 8.65, 8.19], [4.53, 0.72, 7.51], [4.1, 6.96, 1.48], [1.96, 8.26, 3.65], [6.37, 4.75, 6.39], [10.47, 2.01, 3.93], [0.08, 3.48, 0.68], [1.29, 4.95, 3.28], [6.29, 8.69, 3.28], [5.99, 3.39, 3.6], [6.95, 8.67, 0.35], [2.17, 3.06, 8.31], [4.55, 5.02, 9.27], [2.31, 5.94, 6.48], [4.43, 8.01, 7.34], [3.75, 9.99, 1.74], [9.97, 1.21, 9.02]]}}, "density": {"method": "The volume that VASP's r²SCAN gave after the learned potential's quench.", "known_error": "Against 31 measured amorphous metals it was 3% high on average, and its root-mean-square error in a change was 9%.", "g_per_cm3": 7.44}}